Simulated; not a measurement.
{"formula": "BiGaWO6", "space_group": "P-31c", "property": "effective masses", "method": {"name": "r²SCAN without spin–orbit coupling or phonons, as the bare bands' conductivity masses, averaged over each edge's carriers at 300 K", "program": "The DFT code and BoltzTraP2 26.3.1", "known_error": "Without spin–orbit coupling, masses in compounds of Tl, Pb, Bi, Po or At can be far off, and in our tests on two lead chalcogenides were about four times the measured ones or more."}, "notes": ["A carrier's mass is the harmonic mean over directions.", "The distance to the next band is the least at one k-point, among the states within 0.1 eV of the edge.", "Spin–orbit coupling on its heavy atoms can change the masses markedly.", "The remaining notes are on the crystal's structure and ground state.", "The gap in r²SCAN is typically 20 to 30% too narrow, by our tests.", "With spin–orbit coupling a gap in r²SCAN is usually too narrow, so it needn't be nearer the real one than the gap without."], "structure": {"cell": {"a": 5.157, "c": 9.907}, "sites": [["Bi", "2b", 0, 0, 0], ["Ga", "2c", "1/3", "2/3", 0.25], ["W", "2d", "2/3", "1/3", 0.25], ["O", "12i", 0.0078, 0.3763, 0.642]], "relaxed_in": "r²SCAN", "starting_structure": "a calculated one from the Alexandria database"}, "values": {"electron_mass_mₑ": 0.68, "electron_masses_by_direction_mₑ": {"in the ab plane": 0.68, "along c": 0.7}, "electron_density_of_states_mass_mₑ": 1.5, "effective_density_of_conduction_states_at_300_K_per_cm3": 4.5e+19, "conduction_bottom_at": "M", "distance_to_the_next_conduction_band_eV": 0.62, "hole_mass_mₑ": 0.59, "hole_masses_by_direction_mₑ": {"in the ab plane": 0.64, "along c": 0.51}, "hole_density_of_states_mass_mₑ": 0.57, "effective_density_of_valence_states_at_300_K_per_cm3": 1.1e+19, "valence_top_at": "Γ", "distance_to_the_next_valence_band_eV": 1.23}, "ground_state": {"method": "r²SCAN", "program": "dft", "energy_above_hull_meV_per_atom": 57, "magnetic_order": "none"}, "run_times": {"this_property": ["r²SCAN single point with band energies (18 atoms, 48 k-points, bands at 40 k-points): 12 s on 4 vCPUs (AMD EPYC).", "r²SCAN single point with band energies, 4 runs (18 atoms, 48 k-points): from 13 s (bands at 101 k-points) to 22 s (bands at 320 k-points) on 16 vCPUs (AMD EPYC), summing to 67 s.", "BoltzTraP2, band interpolation and Boltzmann transport (18 atoms, 3 bands, 261 irreducible k-points): 6 s on 4 vCPUs (Intel Xeon).", "Together these used 19 vCPU-minutes."]}}